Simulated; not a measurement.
{"material": "amorphous SiO₂/largely crystalline HfO₂ with an oxide layer of V, at 3.6×10¹⁴ cations/cm²", "family": "thinner and thicker dipole layers between amorphous silica and largely crystalline hafnia", "design": {"dopant": "V", "codopant": null, "share": 50, "cations": 4}, "added_cations_1e14_per_cm2": {"V": 3.63}, "method": "Learned potentials made this structure. NEP89 quenched the two films, and PET-MAD relaxed them, and then, with every mass set to 25 u, melted the middle of the stack at 5000 K, held it at 3200 K for 4.5 ps, cooled it to 1400 K in 9 ps and then to 100 K, and relaxed it. r²SCAN at 500 eV (PAW, Γ point, dipole correction) then relaxed it for up to 12 steps, towards 0.12 eV/Å. Atoms tagged 0 stayed where the potentials put them, and those tagged 2 moved as one body. The undoped stacks' and crystalline oxides' values were calculated beforehand in the DFT code, with the same PAW files. A threshold shift is the vacuum step of a blank, which is the same stack with a layer of HfO₂, less this stack's. The blank's layer has as many cations as this one. What HSE06 adds to the blank is taken from a blank with eight. No cell was tested for whether bonds still join the silica to the hafnia.", "check_against_measurements": "At this dose the method failed its check. With La, Al and Y, mean shifts from the blank were 0.165 V off, where predicting no shift gives 0.166, though the three came out in the measured order. From the stack with no layer, which wasn't the check's zero, they were 0.05 V off. The measured values were interpolated or scaled from other doses, and the other elements and quantities are unchecked at this one. No measured shift was compared for V.", "limits": "There is no silicon channel, gate metal or fixed charge, and the layer was put at the interface by hand. The potentials have no explicit long-range electrostatics. PET-MAD's energies favour large dipoles more than r²SCAN's do, so it probably exaggerates differences between layers. The slab's free faces can set its gap. The melt's height is fixed by an assumed volume for each oxide, which the added thickness mostly repeats.", "note": "This is one small glass. Its step scatters from glass to glass by 0.6 to 1.2 V, depending on the layer, so only the mean of many is a prediction. A state's shares are as the DFT code divides it among the atoms, and another division would give other shares.", "zero_of_the_shifts": "The blank only adds HfO₂ to HfO₂, which should shift nothing, yet its vacuum step lies 0.21 ± 0.05 V from that of the stack with no layer, for an unknown cause. So the zero of these shifts is unsure by about that much, and those from the blank were mostly more negative than the measured ones. This layer's mean shift is negative from the blank and positive from the stack with no layer, so the calculation doesn't show which way it moves a threshold.", "threshold_shift_of_all_cells_V": {"mean": -0.183, "standard_error": 0.064, "cells": 127, "mean_from_the_stack_with_no_layer": 0.032}, "r2SCAN": {"vacuum_step_hafnia_less_silica_eV": -0.189, "slab_gap_eV": 2.085, "highest_filled_state_shares": {"O": 0.95, "Si": 0.0, "Hf": 0.05, "V": 0.0}, "lowest_empty_state_shares": {"O": 0.27, "Si": 0.0, "Hf": 0.04, "V": 0.69}, "threshold_shift_V": -1.182, "largest_force_left_eV_per_angstrom": 0.059, "dopants": {"V": {"effective_coordination_number": 3.94, "oxygen_bond_angstrom": 1.721, "share_of_its_oxygens_on_Si": 0.06, "share_of_its_oxygens_on_Hf": 0.88}}, "Si_O_Si_bridges": 46, "oxygens_on_one_Si": 4, "O_O_bonds": 0}, "structure_from_the_learned_potentials": {"cell_angstrom": [10.5, 10.5, 28.0], "elements": "O O O O O O O O O Si O O Si Si O Si Si Si O O O O O O O Si O O O O O Si O O O O O O O O O O Si Si Si O Si O O O Si O O O Si Si O O Si Si Si O Si O Si Si O O Si O Si Si O Hf O O O O O O O Hf Hf O O O Hf Hf O Hf O O O Hf Hf O Hf O O O Hf O O O O O O Hf O O O O Hf O O Hf O Hf Hf O O O O Hf O Hf O O O O O Hf O Hf Hf O Hf Hf O Hf O Hf O O O V O O O O O O O O V V V O", "tags": "10010001001010111010110111011000110111100011001000000010111011111011000022212112122111212112221111111212121121222111112212211211122222122122212211111111111111", "positions_angstrom": [[2.264, 2.463, 10.17], [7.977, 2.748, 6.716], [0.426, 9.484, 7.298], [3.775, 9.083, 12.538], [2.584, 2.646, 5.588], [4.185, 0.449, 6.049], [9.515, 9.741, 5.111], [1.548, 5.751, 9.668], [2.039, 4.202, 7.614], [7.746, 1.691, 7.911], [10.37, 10.392, 12.393], [6.371, 1.012, 7.454], [3.164, 1.809, 8.975], [0.568, 9.525, 5.671], [5.334, 6.937, 12.066], [5.07, 4.339, 9.01], [1.482, 5.864, 11.272], [9.56, 9.828, 8.086], [6.182, 10.272, 10.195], [1.297, 8.131, 5.174], [8.56, 6.256, 9.911], [4.368, 2.899, 8.553], [8.597, 4.931, 5.474], [0.017, 6.414, 11.698], [7.432, 2.096, 9.451], [2.245, 2.89, 11.75], [0.085, 3.268, 6.086], [7.898, 6.091, 12.355], [6.347, 6.156, 14.449], [8.351, 9.051, 7.33], [9.152, 0.88, 7.916], [5.559, 10.349, 6.707], [3.752, 2.849, 12.35], [4.283, 0.903, 14.623], [2.138, 6.81, 7.35], [3.824, 0.467, 9.593], [9.801, 9.641, 9.696], [6.118, 2.043, 11.678], [1.659, 4.389, 11.905], [9.245, 4.48, 8.058], [2.243, 1.184, 7.74], [7.773, 6.522, 7.425], [8.977, 6.805, 11.376], [4.006, 7.792, 11.621], [9.147, 3.828, 6.55], [1.614, 5.299, 5.291], [5.2, 3.338, 11.881], [8.038, 7.598, 5.088], [1.598, 0.23, 5.338], [6.657, 4.666, 8.685], [1.607, 3.85, 6.096], [4.051, 5.562, 8.608], [10.165, 6.702, 6.454], [6.602, 9.758, 5.567], [6.952, 1.114, 10.661], [1.216, 6.734, 6.015], [1.407, 1.905, 12.688], [8.385, 0.579, 17.694], [4.844, 9.717, 9.465], [2.69, 1.112, 6.171], [6.373, 5.998, 12.833], [2.702, 6.83, 11.723], [9.336, 9.864, 11.262], [4.28, 8.355, 10.127], [0.397, 0.958, 13.54], [8.066, 5.465, 8.606], [5.024, 4.297, 10.615], [8.241, 0.538, 11.399], [8.619, 6.443, 6.052], [5.19, 9.317, 7.939], [2.451, 5.576, 8.362], [8.099, 9.102, 5.718], [5.609, 3.908, 21.094], [4.14, 7.409, 22.482], [2.844, 2.162, 22.857], [2.924, 2.109, 16.822], [5.286, 9.158, 22.907], [6.727, 5.698, 19.267], [3.028, 9.904, 16.485], [8.139, 3.91, 20.904], [9.402, 6.064, 19.012], [6.726, 5.658, 21.385], [1.475, 2.161, 21.382], [1.888, 2.078, 19.156], [1.972, 7.824, 17.445], [1.288, 10.423, 14.479], [1.476, 9.16, 21.379], [2.345, 3.892, 18.14], [0.037, 2.158, 22.908], [9.846, 0.237, 18.915], [4.509, 8.349, 15.24], [2.845, 9.163, 22.854], [2.843, 5.664, 22.855], [4.139, 0.408, 22.484], [9.613, 3.974, 18.999], [5.957, 4.957, 16.657], [2.507, 0.329, 18.397], [2.058, 7.914, 14.84], [5.649, 1.941, 16.886], [2.637, 5.087, 16.518], [3.269, 9.66, 14.331], [2.89, 7.41, 20.897], [1.38, 9.344, 19.341], [5.284, 5.658, 22.907], [6.273, 9.711, 16.63], [8.094, 5.661, 22.861], [6.578, 2.186, 19.316], [0.562, 7.338, 18.836], [0.359, 3.911, 21.095], [6.84, 9.121, 19.258], [0.36, 7.411, 21.094], [0.038, 9.16, 22.907], [9.39, 7.41, 22.487], [4.537, 3.599, 14.967], [0.237, 3.64, 17.296], [6.149, 3.958, 18.476], [9.582, 8.308, 14.86], [0.763, 8.966, 15.982], [4.138, 3.908, 22.485], [8.14, 0.41, 20.902], [9.768, 2.113, 19.498], [8.096, 2.162, 22.862], [8.141, 7.409, 20.903], [9.326, 3.35, 15.861], [9.389, 5.215, 15.124], [6.727, 2.16, 21.387], [4.239, 3.987, 18.492], [0.632, 0.06, 17.311], [1.384, 5.44, 19.196], [2.889, 0.41, 20.898], [5.611, 0.41, 21.095], [9.392, 0.409, 22.486], [0.361, 0.41, 21.091], [1.475, 5.662, 21.381], [3.192, 6.887, 16.245], [5.286, 2.159, 22.912], [6.727, 9.16, 21.384], [6.548, 0.434, 18.334], [5.613, 7.409, 21.094], [9.389, 3.909, 22.488], [8.095, 9.162, 22.86], [7.812, 7.39, 18.774], [2.887, 3.91, 20.9], [0.037, 5.66, 22.909], [8.782, 8.386, 11.63], [9.154, 6.864, 15.703], [9.985, 1.9, 14.515], [4.481, 10.303, 18.383], [4.684, 7.551, 17.596], [7.829, 7.093, 16.721], [10.427, 7.073, 16.796], [7.38, 3.417, 15.017], [5.924, 4.395, 12.89], [9.464, 8.646, 18.773], [4.755, 9.112, 16.943], [4.323, 2.097, 15.847], [6.093, 4.477, 15.091], [8.183, 3.697, 17.598]]}, "structure_after_r2SCAN": {"cell_angstrom": [10.5, 10.5, 28.0], "elements": "O O O O O O O O O Si O O Si Si O Si Si Si O O O O O O O Si O O O O O Si O O O O O O O O O O Si Si Si O Si O O O Si O O O Si Si O O Si Si Si O Si O Si Si O O Si O Si Si O Hf O O O O O O O Hf Hf O O O Hf Hf O Hf O O O Hf Hf O Hf O O O Hf O O O O O O Hf O O O O Hf O O Hf O Hf Hf O O O O Hf O Hf O O O O O Hf O Hf Hf O Hf Hf O Hf O Hf O O O V O O O O O O O O V V V O", "tags": "10010001001010111010110111011000110111100011001000000010111011111011000022212112122111212112221111111212121121222111112212211211122222122122212211111111111111", "positions_angstrom": [[2.333, 2.403, 10.208], [7.977, 2.748, 6.716], [0.426, 9.484, 7.298], [3.843, 8.927, 12.56], [2.584, 2.646, 5.588], [4.185, 0.449, 6.049], [9.515, 9.741, 5.111], [1.554, 5.699, 9.673], [2.039, 4.202, 7.614], [7.746, 1.691, 7.911], [10.452, 10.269, 12.393], [6.371, 1.012, 7.454], [3.197, 1.766, 8.984], [0.568, 9.525, 5.671], [5.405, 6.801, 12.147], [5.066, 4.323, 9.011], [1.516, 5.771, 11.282], [9.56, 9.828, 8.086], [6.257, 10.206, 10.17], [1.297, 8.131, 5.174], [8.559, 6.212, 9.937], [4.37, 2.88, 8.531], [8.597, 4.931, 5.474], [0.065, 6.369, 11.697], [7.449, 2.066, 9.462], [2.294, 2.805, 11.796], [0.085, 3.268, 6.086], [7.981, 6.046, 12.43], [6.446, 5.924, 14.545], [8.351, 9.051, 7.33], [9.152, 0.88, 7.916], [5.559, 10.349, 6.707], [3.791, 2.859, 12.418], [4.605, 0.509, 14.778], [2.138, 6.81, 7.35], [3.869, 0.418, 9.587], [9.814, 9.62, 9.685], [6.088, 1.934, 11.65], [1.634, 4.283, 11.911], [9.245, 4.48, 8.058], [2.243, 1.184, 7.74], [7.773, 6.522, 7.425], [9.015, 6.75, 11.402], [4.098, 7.652, 11.634], [9.147, 3.828, 6.55], [1.614, 5.299, 5.291], [5.24, 3.274, 11.881], [8.038, 7.598, 5.088], [1.598, 0.23, 5.338], [6.657, 4.666, 8.685], [1.607, 3.85, 6.096], [4.051, 5.562, 8.608], [10.165, 6.702, 6.454], [6.602, 9.758, 5.567], [7.0, 1.054, 10.664], [1.216, 6.734, 6.015], [1.529, 1.739, 12.71], [8.599, 0.014, 17.86], [4.893, 9.663, 9.486], [2.69, 1.112, 6.171], [6.461, 5.866, 12.92], [2.796, 6.677, 11.699], [9.383, 9.81, 11.269], [4.387, 8.279, 10.158], [0.575, 0.736, 13.578], [8.066, 5.465, 8.606], [5.019, 4.228, 10.611], [8.298, 0.5, 11.412], [8.619, 6.443, 6.052], [5.19, 9.317, 7.939], [2.451, 5.576, 8.362], [8.099, 9.102, 5.718], [5.984, 3.406, 21.22], [4.514, 6.907, 22.608], [3.218, 1.66, 22.983], [3.275, 1.737, 16.891], [5.66, 8.656, 23.033], [7.084, 5.212, 19.388], [3.16, 9.512, 16.548], [8.513, 3.408, 21.03], [9.737, 5.592, 19.056], [7.1, 5.156, 21.511], [1.85, 1.66, 21.508], [2.232, 1.653, 19.26], [2.234, 7.32, 17.468], [1.461, 10.164, 14.482], [1.851, 8.658, 21.506], [2.733, 3.46, 18.207], [0.412, 1.656, 23.034], [10.034, -0.23, 19.096], [4.701, 8.062, 15.212], [3.219, 8.661, 22.98], [3.217, 5.162, 22.982], [4.514, -0.094, 22.61], [10.06, 3.524, 19.098], [6.37, 4.548, 16.765], [2.747, -0.129, 18.514], [2.25, 7.596, 14.866], [6.01, 1.545, 17.003], [2.974, 4.673, 16.58], [3.43, 9.402, 14.395], [3.264, 6.908, 21.023], [1.788, 8.814, 19.453], [5.659, 5.156, 23.033], [6.504, 9.302, 16.705], [8.468, 5.159, 22.987], [6.904, 1.689, 19.437], [0.893, 6.882, 18.945], [0.734, 3.409, 21.221], [7.113, 8.623, 19.385], [0.735, 6.909, 21.22], [0.412, 8.658, 23.033], [9.765, 6.908, 22.613], [4.917, 3.224, 15.036], [0.603, 3.254, 17.351], [6.544, 3.471, 18.578], [9.784, 8.072, 14.95], [1.022, 8.644, 16.082], [4.513, 3.406, 22.611], [8.514, -0.092, 21.029], [10.07, 1.66, 19.61], [8.47, 1.66, 22.988], [8.515, 6.907, 21.029], [9.644, 3.114, 15.946], [9.69, 5.025, 15.295], [7.101, 1.658, 21.513], [4.626, 3.553, 18.528], [0.859, -0.37, 17.502], [1.698, 4.942, 19.302], [3.264, -0.092, 21.024], [5.986, -0.092, 21.221], [9.766, -0.093, 22.612], [0.735, -0.092, 21.217], [1.849, 5.16, 21.507], [3.418, 6.484, 16.2], [5.66, 1.657, 23.038], [7.102, 8.658, 21.51], [6.756, -0.073, 18.486], [5.988, 6.907, 21.22], [9.764, 3.407, 22.615], [8.469, 8.66, 22.986], [8.143, 6.916, 18.915], [3.261, 3.408, 21.026], [0.411, 5.158, 23.036], [8.812, 8.334, 11.613], [9.339, 6.665, 15.817], [10.206, 1.655, 14.597], [4.712, 9.848, 18.405], [4.926, 7.133, 17.524], [8.01, 6.824, 16.846], [10.578, 6.941, 16.952], [7.746, 3.234, 14.964], [6.074, 4.262, 12.857], [9.785, 8.178, 19.093], [4.974, 8.707, 16.914], [4.695, 1.744, 15.957], [6.405, 4.203, 15.17], [8.557, 3.261, 17.683]]}, "run_times": ["melt and quench of 2 cells with the learned potential PET-MAD, 64 runs (158 atoms): 4,164 to 5,514 s each on 4 vCPUs (AMD EPYC).", "r²SCAN relaxation, 128 runs (158 atoms): 107 to 878 s each on 16 vCPUs (AMD EPYC, Intel Xeon).", "HSE06 single point, 4 runs (158 atoms): 490 to 1,251 s each on 16 vCPUs (AMD EPYC, Intel Xeon)."]}